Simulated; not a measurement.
{"formula": "Cs2LiAuCl6", "space_group": "I4/mmm", "property": "refractive index and optical absorption", "method": {"name": "r²SCAN+rVV10 by independent particles, moved to HSE06's gap, without excitons, local fields, phonons or spin–orbit coupling", "program": "dft", "known_error": "In our tests on 54 crystals with direct gaps over 1.2 eV, it missed the refractive index measured below the gap by 3% on average, while Abbe numbers were about a quarter too high, and absorption near the edge was often only half the measured."}, "notes": ["If p, d or f levels of Au form a band edge, spin–orbit coupling mixes them, which can brighten a weak or forbidden transition, though not one that parity forbids.", "The onsets share the error of HSE06's gap. In our one test on a compound with trivalent Cu, Ag or Au, the mixed-valent AgO, HSE06's gap was a few tenths of an eV narrower than the measured one, though it often overstates other metals' gaps between d levels.", "Coordinates of k are in the reciprocal axes of the conventional cell.", "The remaining notes are on the crystal's structure and ground state.", "In our tests on compounds of Rh, Ir, Pd, Pt or Au with oxygen or a halogen, the gap in r²SCAN+rVV10 was typically 30 to 50% narrower than HSE06's, which may itself be too wide."], "values": {"refractive_index_at_long_wavelengths": 1.95, "electronic_permittivity": 3.82, "refractive_index_at_589_nm": 2.19, "refractive_index_at_589_nm_by_polarisation": {"across c": 2.32, "along c": 1.89}, "birefringence_at_long_wavelengths": 0.288, "birefringence_at_589_nm": 0.434, "abbe_number": null, "onset_of_direct_absorption_at_1_per_μm_eV": 2.52, "onset_above_band_gap_eV": 0.19, "onset_of_direct_absorption_at_10_per_μm_eV": 2.57, "direct_absorption_at_589_nm_per_μm": 0, "efficiency_of_an_ideal_solar_cell_0.5_μm_thick_by_direct_absorption_percent": 11.2}, "structure": {"cell": {"a": 7.166, "c": 10.841}, "sites": [["Cs", "4d", 0, 0.5, 0.25], ["Li", "2a", 0, 0, 0], ["Au", "2b", 0, 0, 0.5], ["Cl", "4e", 0, 0, 0.2078], ["Cl", "8h", 0.2723, 0.2723, 0]], "relaxed_in": "r²SCAN+rVV10", "starting_structure": "a calculated one from the Open Quantum Materials Database"}, "ground_state": {"method": "r²SCAN+rVV10", "program": "dft", "energy_above_hull_meV_per_atom": 14, "magnetic_order": "none"}, "notes_on_the_results": {"notes": ["Every transition is moved up by 0.86 eV, which makes the least direct gap 2.50 eV, as in HSE06. The band gap in HSE06 is 2.32 eV, and without phonons nothing is absorbed between the two.", "The transition across r²SCAN+rVV10's least direct gap, at the zone-boundary point k = (0.5, 0.5, 0), is forbidden or nearly so: its Kane energy 2|p|²/m is under 0.01 eV. The first transition at that point whose mean Kane energy is 1 eV or more lies 2.95 eV higher. But absorption is strong just above that gap, so the transition across the least direct gap doesn't describe the edge.", "The polarisations' onsets lie close together: their spread, from where one reaches 1 per μm to where all do, is 0.01 eV.", "Up to 9 eV, the mean ε₂, smoothed by 0.1 eV, has peaks of 5.1 at 2.8 eV, 0.90 at 4.0 eV, 4.1 at 5.5 eV and 0.84 at 7.0 eV.", "The mean index rises by 0.8972 from 656 to 486 nm, for an Abbe number of 1.3, which doesn't count, since the crystal absorbs at or near those wavelengths.", "Sunlight (AM1.5G) offers 8.6 mA/cm² above the band gap of 2.32 eV, of which a film 500 nm thick on a mirror, with no reflection at its front, absorbs 6.0 by direct transitions. With only the radiative loss of a perfect absorber with that gap, a film's efficiency would be 11.2%.", "In hindsight, the test on AgO probably shows no error of HSE06's."]}, "run_times": {"this_property": ["HSE06 single point with band energies (10 atoms, 75 k-points, bands at 4 k-points): 16 s on 16 vCPUs (AMD EPYC).", "r²SCAN+rVV10 single point with independent-particle optics (10 atoms, 75 k-points, 91 bands, k·p interpolation between the k-points): 19 s on 4 vCPUs (AMD EPYC).", "r²SCAN+rVV10 single point with independent-particle optics (10 atoms, 75 k-points, 1 k-point for the optics, 19 empty bands): 15 s on 4 vCPUs (AMD EPYC).", "Together these used 6.5 vCPU-minutes."]}}